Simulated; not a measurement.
{"formula": "K3Na2SnBi3", "space_group": "Ibca", "property": "effective masses", "method": {"name": "r²SCAN+rVV10 without spin–orbit coupling or phonons, as the bare bands' conductivity masses, averaged over each edge's carriers at 300 K", "program": "The DFT code and BoltzTraP2 26.3.1", "known_error": "In our tests on two lead chalcogenides, of whose gaps spin–orbit coupling takes much, masses without it were about four times the measured ones or more."}, "notes": ["A carrier's mass is the harmonic mean over directions.", "The distance to the next band is the least at one k-point, among the states within 0.1 eV of the edge.", "A density-of-states mass gives the effective density of states at 300 K, and can lie under the conductivity mass where a band isn't parabolic.", "The remaining notes are on the crystal's structure and ground state.", "Without spin–orbit coupling, the gap in r²SCAN+rVV10 of a compound of Pb, Bi or Po can be far wider than the real one, as it is in PbTe and Bi₂Te₃.", "With spin–orbit coupling a gap in r²SCAN+rVV10 is usually too narrow, so it needn't be nearer the real one than the gap without."], "caution": "Some of these results are doubtful; see the notes after them.", "values": {"electron_mass_mₑ": 0.1, "electron_masses_by_direction_mₑ": {"along c": 0.083, "along a": 0.087, "along b": 0.16}, "electron_density_of_states_mass_mₑ": 0.089, "effective_density_of_conduction_states_at_300_K_per_cm3": 6.7e+17, "conduction_bottom_at": "Γ", "distance_to_the_next_conduction_band_eV": 0.46, "hole_mass_mₑ": 0.68, "hole_masses_by_direction_mₑ": {"along c": 0.41, "along a": 0.52, "along b": 24}, "hole_density_of_states_mass_mₑ": 2.3, "effective_density_of_valence_states_at_300_K_per_cm3": 8.7e+19, "valence_top_at": "Γ", "distance_to_the_next_valence_band_eV": 0.0}, "structure": {"cell": {"a": 7.137, "b": 16.844, "c": 21.451}, "sites": [["K", "8d", 0.25, 0.0766, 0], ["K", "16f", 0.2171, 0.0783, 0.3343], ["Na", "8e", 0, 0.25, 0.2528], ["Na", "8e", 0, 0.25, 0.412], ["Sn", "8e", 0, 0.25, 0.0825], ["Bi", "8d", 0.25, 0.3529, 0], ["Bi", "16f", 0.2124, 0.1371, 0.1601]], "relaxed_in": "r²SCAN+rVV10", "starting_structure": "a calculated one from the Materials Project"}, "ground_state": {"method": "r²SCAN+rVV10", "program": "dft", "energy_above_hull_meV_per_atom": 0, "magnetic_order": "none"}, "notes_on_the_results": {"notes": ["Spin–orbit coupling, which is left out, takes much of HSE06's gap, so the real masses may be far from these, and even several times lighter.", "With spin–orbit coupling HSE06 leaves little or no gap, so the real crystal may be a semimetal without these band edges.", "A check of the slopes at some points suggests that the interpolation makes the holes about 9% too heavy."]}, "run_times": {"this_property": ["r²SCAN+rVV10 single point with band energies, 6 runs (36 atoms, 24 k-points): from 22 s (bands at 15 k-points) to 2.7 min (bands at 320 k-points) on 16 vCPUs (AMD EPYC), summing to 10 min.", "BoltzTraP2, band interpolation and Boltzmann transport (36 atoms, 9 bands, 581 irreducible k-points): 5 s on 4 vCPUs (Intel Xeon).", "Together these used 2.8 vCPU-hours."]}}